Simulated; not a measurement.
{"film": "amorphous In–Zn oxide (In:Zn = 1:5)", "defect": "an oxygen vacancy", "series": "Oxygen vacancies in amorphous In–Zn oxide (In:Zn = 1:5), from site to site", "method": "Plane-wave PAW DFT in our DFT code, at the one k-point (¼, ¼, ¼) and at the film's own fixed lattice. r²SCAN found the structures, with the middle of a smooth cutoff at 330 eV in the searches and then at 540 eV. HSE06, DD-PBE0 and HISS are single points at those structures, at 510 eV. DD-PBE0 has 1/ε∞ = 0.253 of exact exchange, by the film's calculated ε∞, and HISS is a double range-separated hybrid. An even number of electrons was relaxed without spin, and then tested for a lower magnetic state in r²SCAN, but in the hybrids only at saddles with a narrow gap. \"HSE06, relaxed\" is no single point, but has each structure converged again in HSE06. At each charge DFT relaxed starting structures about the site, and for a full shell that stayed there a learned potential proposed more. The lowest form at the site was taken, which needn't be the lowest in the cell. Where hops were searched, it then settled, step by step, into any lower minimum that it reaches with its electrons kept, either over less than 0.2 eV or, if that minimum is no hop away, by a way no higher than its lowest hop. Values are for the settled form unless they say otherwise. A vacancy lies at that O site of the perfect film which is left over when all O are matched to those by the least movement, so it can move while trapped electrons stay on some of the same metals. An ionised one often settles at another site, and its main level then includes that move. Annealing, which wasn't done, would let an ionised one find lower sites and the glass close up further about it, and so raise its levels. A formation energy has the Fermi level at the conduction edge, counts O from ½O₂ and H from ½H₂ at rest, and has Kumagai and Oba's correction for a charge's images. A level (q/q′) is the Fermi level at which those charges tie. Levels are counted from the same method's conduction edge in the perfect cell, with its atoms at rest, so a negative one is in the gap and a positive one in the band. That edge is at Γ, from a 2×2×2 mesh. Electrons that spread over more than a quarter of the atoms are the band's, and give no value. Atoms' shares and charges, lengths and harmonic wavenumbers are r²SCAN's. A free energy adds the ideal gas and three modes for each atom that comes or goes, and no other change in the film's vibrations or edges. To see whether the glass itself had relaxed, each full shell's form was undone, with any missing O put back in the best of up to 25 holes. A form one hop away wasn't, and may include such a gain. It's the end of one of the lowest few hops, and others may end lower. In, Ga and Zn count as bonded to O within 2.65, 2.35 and 2.5 Å, and to H within 2.45, 2.2 and 2.25. A bond to O is broken or made if it passes that by 0.15 Å on both sides. Coordinates are in Å from the O, the vacant site, the H or the middle of two H.", "film's_making": "The film is modelled by 6 cubic, periodic and stoichiometric cells of 150 atoms, with no surface and no hydrogen of their own. A learned potential cooled each from a melt, at 30 K/ps from 1,900 to 700 K, at no pressure. Most compositions were cooled more slowly, but those like this one then tend to crystallise. 2 more of this film's cells were dropped for beginning to crystallise. r²SCAN relaxed the cells to zero pressure, though a cube keeps a shear stress of about 1 GPa, and aged them: it put a vacancy (neutral, and +2) or a proton at each O, or a hydride beside each metal atom, relaxed, undid that and relaxed again, and kept any form that was over 0.04 eV lower with no O–O or metal–metal bond. A wider search can still find lower ones. A sputtered or ALD film isn't made so, and its structure may differ.", "known_errors": "At 34 sites r²SCAN's search was repeated with twice the effort and another seed. Of their 60 forms, 49 kept their energy within 0.05 eV. Seven came out lower, by up to 0.4 eV (about 30% of r²SCAN's gap), and four higher, by up to 0.75. Forms in five compositions were relaxed again in cells eight times as large, in r²SCAN at the lower cutoff and with no new search. Some bare vacancies then gave their electrons to the band, and fell by 0.4 to 1.5 eV (30% of r²SCAN's gap or more), so the small cell can hold forms that a film wouldn't. They were all three neutral ones whose filled level lay within 0.3 eV of the conduction edge, three of 13 from there to 0.7, and seven of nine at +1 within 0.6, but none of 13 deeper forms. With electrons kept at the defect, 39 levels moved by 0.05 eV (root mean square; 4% of that gap), and 81 formation energies by 0.06, but 20 others, in which more than five atoms move over 0.5 Å, by 0.18 (15%). At the same structures, 16 r²SCAN levels differed in VASP by 0.04 eV, and 40 formation energies by 0.07 (root mean squares; 3 and 5% of the gap). From each method's conduction edge, 29 levels lay on average 0.57 eV higher in r²SCAN than in the RPA with G₀W₀'s edge, and 0.40 higher in HSE06 (19 and 14% of G₀W₀'s gap). DD-PBE0's and HISS's differed from the RPA's by 2 and 5% of it (root mean squares), though their gaps are 17% wider. Where the ionised vacancy barely stays at its site, how far it settles depends on the search. ", "lab_check": "We found no measured thermodynamic level or formation energy of this defect in an amorphous film, so those and their trends with composition are unchecked. In crystalline ZnO, each method makes the vacancy deep, with no stable +1 charge, as is observed. Its filled level's depth there was 32% (1.0 eV) less than its absorption peak's energy in HSE06, which misses our bar of 0.8 eV, and 9 to 11% less in DD-PBE0 and HISS. With no bar set, 53 neutral vacancies' filled levels in amorphous InGaZnO₄ were compared with the mean optical depths of states in two sorts of transistor, which were put down to vacancies only by comparison with DFT. On average HSE06's were 17 and 31% too shallow, DD-PBE0's 36 and 13% too deep, and HISS's within 15%. HSE06's gap of amorphous InGaZnO₄ is 21% under measured ones, and DD-PBE0's and HISS's are 8 to 9% over.", "cell": {"atoms": "In12 Zn60 O78", "side_Å": 12.22, "film's_density_g/cm³": 5.92}, "site": "cell 6, site 120 (Zn4), an O that was chosen at random, apart from its cell's others", "that_O_in_the_perfect_film": {"its_metals_(and_how_many_O_each_has)": "Zn at 1.96 Å (4 O), Zn at 1.99 Å (4 O), Zn at 2.01 Å (4 O), Zn at 2.09 Å (4 O)", "Bader_charge_e": -1.29, "electron's_potential_energy_over_the_mean_at_O_eV": 0.04, "atoms_within_3.5_Å_xyz": "O 0.00 0.00 0.00; Zn -0.78 1.77 -0.29; Zn 1.95 0.19 -0.34; Zn 0.17 0.02 2.01; Zn -0.69 -0.28 -1.95; Zn -1.86 -1.54 0.81; O -2.44 -0.74 -0.95; O 2.14 1.71 0.85; O 1.79 -0.06 -2.34; O -0.86 1.70 -2.35; O -1.69 -0.48 2.54; O 1.72 -1.13 2.43; O -0.50 -2.90 1.31; O 2.77 -1.65 -0.32; O -2.58 1.93 0.50; In 1.59 -2.75 0.97; O 0.24 1.69 3.04"}, "cell's_gap_eV": {"r²SCAN": 0.99, "HSE06": 2.12, "DD-PBE0": 2.84, "HISS": 3.03, "HSE06, relaxed": 2.14}, "calculated_static_permittivity_in_the_correction": 12.1, "charges": [{"charge": "+2", "starting_structures": "28, of which 3 went to another place or bonding", "has_settled_at_another_O_site": {"its_metals_(and_how_many_O_each_has)": "Zn at 1.97 Å (4 O), Zn at 1.97 Å (4 O), Zn at 2.00 Å (4 O), Zn at 2.04 Å (4 O)", "Bader_charge_e": -1.28, "electron's_potential_energy_over_the_mean_at_O_eV": 0.06}, "from_the_chosen_site_Å": 3.09, "film's_change": {"furthest_move": "O by 2.96 Å", "move_over_0.5_Å": "2 O and 5 Zn", "bonds_broken": "1 In–O and 5 Zn–O", "bonds_made": "9 Zn–O"}, "atoms_within_3.5_Å_xyz": "O 0.92 1.67 0.43; Zn -1.10 1.76 -0.25; Zn 0.11 -1.03 -2.18; Zn 2.28 0.80 -0.64; O -1.55 -1.78 -1.31; O 1.63 0.44 -2.45; O 1.27 -2.40 -1.40; Zn 1.45 1.36 2.34; O 0.09 -2.64 1.57; O -2.87 1.05 -0.77; O -1.57 2.19 1.65; Zn -2.45 0.38 2.03; In -1.66 -2.72 0.54; O -0.94 2.38 -2.13; Zn 1.52 -3.08 0.39; Zn 0.11 -1.54 3.10", "formation_energy_eV": {"r²SCAN": 2.21, "HSE06": 2.42, "DD-PBE0": 3.06, "HISS": 3.5, "HSE06, relaxed": 2.45}, "of_which_the_images'_correction_in_r²SCAN_eV": 0.49, "formation_energy_at_the_chosen_site,_before_it_settles_eV": {"r²SCAN": 2.62, "HSE06": 2.78, "DD-PBE0": 3.42, "HISS": 3.78, "HSE06, relaxed": 2.78}}, {"charge": "+1", "starting_structures": "3, of which 3 gave electrons to the conduction band", "no_form": "r²SCAN found none here, and the hybrids weren't tried."}, {"charge": "0", "starting_structures": "39, of which 9 gave electrons to the conduction band", "trapped_electrons": {"of_the_highest_filled_level": "Zn with 3 O has 12% (and gains 0.38 e), Zn with 3 O has 12% (and gains 0.37 e), Zn with 3 O has 11% (and gains 0.34 e)", "closest_of_those_metals": "Zn–Zn at 2.51 Å, against 2.95 in the perfect film"}, "film's_change": {"furthest_move": "O by 0.60 Å", "move_over_0.5_Å": "1 O", "bonds_broken": "1 In–O", "bonds_made": "1 In–O and 1 Zn–O"}, "atoms_within_3.5_Å_xyz": "Zn 1.57 0.14 -0.23; Zn -0.77 1.59 -0.22; Zn 0.09 0.16 1.80; Zn -0.59 -0.22 -2.08; O -2.09 -0.83 -0.93; O 1.54 -0.02 -2.21; Zn -1.95 -1.64 0.89; O 2.16 1.69 0.84; O 1.65 -1.08 2.31; O -0.85 1.76 -2.33; O -1.68 -0.45 2.50; O 2.69 -1.59 -0.37; O -0.51 -2.95 1.23; O -2.63 1.85 0.45; In 1.57 -2.78 0.90; O 0.24 1.70 3.03", "trapped_electrons'_Kohn–Sham_level_eV": {"r²SCAN": -0.25, "HSE06": -0.84, "DD-PBE0": -1.51, "HISS": -1.32, "HSE06, relaxed": -0.83}, "formation_energy_eV": {"r²SCAN": 3.54, "HSE06": 3.37, "DD-PBE0": 3.39, "HISS": 3.81, "HSE06, relaxed": 3.36}}], "level_(+2/0)_from_the_conduction_edge_eV": {"r²SCAN": 0.66, "HSE06": 0.48, "DD-PBE0": 0.17, "HISS": 0.16, "HSE06, relaxed": 0.45}, "stable_charge_at_the_conduction_edge,_before_any_hop": {"r²SCAN": "+2", "HSE06": "+2", "DD-PBE0": "+2", "HISS": "+2", "HSE06, relaxed": "+2"}, "those_methods_agree_on_it": true, "levels_with_every_charge_at_the_chosen_site_eV": {"(+2/0)": {"r²SCAN": 0.46, "HSE06": 0.3, "DD-PBE0": -0.02, "HISS": 0.02, "HSE06, relaxed": 0.29}}, "notes": ["At charge +2, the film doesn't go back once the defect is undone, but in r²SCAN stays 0.41 eV over where it began.", "At charge 0, in r²SCAN, the highest filled level lies over the conduction edge or within 0.3 eV of it, so in a larger cell the band may take its electrons."], "note_on_the_runs": "A run of rough relaxations has up to four, with the time of all and the steps of the longest.", "run_times": ["rough r²SCAN relaxations of a search, in our DFT code, 26 runs (149 to 150 atoms): 28 to 381 s each on 8 vCPUs (AMD EPYC, Intel Xeon).", "relaxations with a learned potential, and not DFT, 2 runs (149 atoms): 6 to 7 s each on one shared H100.", "rough r²SCAN relaxations of a search, in our DFT code, 17 runs (149 to 150 atoms): 80 to 970 s each on 4 vCPUs (AMD EPYC, Intel Xeon).", "r²SCAN relaxation and single point, in our DFT code, 5 runs (149 to 150 atoms): 112 to 220 s each on 8 vCPUs (AMD EPYC, Intel Xeon).", "single points in HSE06, DD-PBE0, HISS, with the search for lower states, in our DFT code, 3 runs (149 to 150 atoms): 672 to 1,704 s each on 16 vCPUs (Intel Xeon).", "HSE06 relaxation and single point, in our DFT code, 3 runs (149 atoms): 20 to 25 s each on one H100.", "single points in HSE06, DD-PBE0, HISS, with the search for lower states, in our DFT code (149 atoms): 39 s on one H100.", "the molecule O₂ in each method, in our DFT code (2 atoms): 44 s on one H200.", "r²SCAN force constants by finite differences, in our DFT code (150 atoms): 145 s on 8 vCPUs (AMD EPYC).", "HSE06 relaxation and single point, in our DFT code (150 atoms): 268 s on 16 vCPUs (AMD EPYC).", "single points in r²SCAN, HSE06, DD-PBE0, HISS, with the search for lower states, in our DFT code (150 atoms): 3,629 s on 16 vCPUs (AMD EPYC).", "single points in HSE06, with the search for lower states, in our DFT code (150 atoms): 1,256 s on 16 vCPUs (AMD EPYC)."]}